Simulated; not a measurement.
{"formula": "CsCdInTe3", "space_group": "C2/c", "property": "relaxed structure and ground state", "method": {"name": "revPBE", "program": "dft", "in_general": "The crystal is relaxed with density functional theory in a plane-wave PAW code, using revPBE, a GGA functional, with spin. DFT starts from a learned potential's guess (PET-MAD or PET-OMat) where that lies near the starting structure, and from the starting structure too where the guess goes far. A few collinear magnetic orders are tried wherever a moment survives, and the relaxation keeps the starting symmetry unless such an order lowers it. All this is at 0 K, for perfectly ordered crystals, without zero-point energy, spin–orbit coupling, a Hubbard U or long-range dispersion forces.", "caveats": ["Spin–orbit coupling, which is left out, may narrow this gap. In our tests on 257 tellurides, pooled over methods from PBE and r²SCAN to hybrids and G₀W₀, it took 0.2 eV off the gap in the median, and up to 0.6."]}, "values": {"volume_Å3_per_atom": 44.82, "density_g_per_cm3": 4.59, "formation_energy_eV_per_atom": -0.691, "band_gap_eV": 1.2, "least_direct_gap_eV": 1.2, "magnetic_order": "none"}, "structure": {"cell": {"a": 13.079, "b": 13.079, "c": 25.362, "beta": 97.41}, "sites": [["Cs", "8f", 0.0813, 0.3116, 0.0777], ["Cs", "8f", 0.1672, 0.0632, 0.4221], ["Cd", "4e", 0, 0.4414, 0.25], ["Cd", "4e", 0, 0.9336, 0.25], ["Cd", "8f", 0.2461, 0.3125, 0.7499], ["In", "8f", 0.032, 0.3125, 0.8775], ["In", "8f", 0.2185, 0.0624, 0.6237], ["Te", "8f", 0.0764, 0.187, 0.5547], ["Te", "8f", 0.101, 0.0696, 0.1818], ["Te", "8f", 0.1149, 0.445, 0.68], ["Te", "8f", 0.135, 0.3056, 0.3183], ["Te", "8f", 0.15, 0.1801, 0.8199], ["Te", "8f", 0.1744, 0.4378, 0.9454]], "relaxed_in": "revPBE", "starting_structure": "a measured one from the Crystallography Open Database", "before_relaxation": {"space_group": "C2/c", "cell": {"a": 12.523, "b": 12.517, "c": 24.441, "beta": 97.38}, "sites": [["Cs", "8f", 0.0813, 0.3122, 0.0762], ["Cs", "8f", 0.1681, 0.0627, 0.4238], ["Cd", "4e", 0, 0.4395, 0.25], ["Cd", "4e", 0, 0.9357, 0.25], ["Cd", "8f", 0.2478, 0.3127, 0.75], ["In", "8f", 0.0321, 0.3124, 0.8782], ["In", "8f", 0.218, 0.0625, 0.6221], ["Te", "8f", 0.0756, 0.1875, 0.552], ["Te", "8f", 0.0979, 0.0718, 0.1795], ["Te", "8f", 0.1172, 0.4477, 0.6793], ["Te", "8f", 0.1331, 0.3033, 0.3205], ["Te", "8f", 0.1525, 0.1774, 0.8206], ["Te", "8f", 0.1746, 0.4374, 0.9479]]}}, "measured": ["Measured at an unlisted temperature: a = 12.523 Å, b = 12.517 Å, c = 24.441 Å and β = 97.38° (Li et al., Chemistry of Materials, 2013; COD 4001777). The relaxed volume is 13.2% larger. In the measured cell, the relaxed fractional coordinates put every atom within 0.07 Å of its measured place."], "notes_on_the_results": {"notes": ["Relaxed CsCdInTe₃: space group C2/c, 48 atoms in the primitive cell, 44.82 Å³ per atom, 4.59 g/cm³", "Neighbours: Cs1 and Cs2 have 8 Te (6 at 4.05 to 4.11 and 2 at 4.66 to 4.67 Å) and 2 Cs at 4.60 to 4.65 Å. Cd1, Cd2 and Cd3 have 4 Te at 2.88 to 2.91 Å [CdTe₄ tetrahedron, angles 105 to 118°]. In1 and In2 have 4 Te at 2.84 to 2.89 Å [InTe₄ tetrahedron, angles 106 to 119°]. Te1 and Te6 have 2 In at 2.88 to 2.89 Å (107° apart) and 4 Cs (2 at 4.05 to 4.06 and 2 at 4.66 to 4.67 Å). Te2, Te3, Te4 and Te5 have 1 In at 2.84 to 2.85 Å, 2 Cd at 2.88 to 2.91 Å and 2 Cs at 4.09 to 4.11 Å.", "Formation energy: −0.691 eV per atom, from bcc Cs (space group Im-3m), hcp Cd (space group P6_3/mmc), tetragonal In (space group I4/mmm) and trigonal Te (space group P3_121).", "Magnetism: no moments survive from a start with parallel spins.", "Band gap (revPBE): 1.20 eV, direct, at Γ. Spin–orbit coupling, which is left out, may narrow this gap. In our tests on 257 tellurides, pooled over methods from PBE and r²SCAN to hybrids and G₀W₀, it took 0.2 eV off the gap in the median, and up to 0.6."]}, "run_times": {"this_calculation": ["The learned potential PET-MAD, first guess at the structure, which DFT may not use (48 atoms): 14 s on 4 vCPUs (AMD EPYC).", "revPBE single point (48 atoms, 9 k-points, spin-polarised): 29 s on 16 vCPUs (AMD EPYC).", "revPBE relaxation, 2 runs (48 atoms): 30 s (24 k-points, 2 steps) and 1.7 min (9 k-points, 9 steps) on 16 vCPUs.", "revPBE single point with band energies, 2 runs (48 atoms, 9 k-points): 40 s (bands at 12 k-points) and 58 s (bands at 26 k-points) on 16 vCPUs (Intel Xeon).", "Together these used 70 vCPU-minutes."]}}